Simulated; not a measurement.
{"formula": "BaBe2(BO3)2", "space_group": "Fddd", "property": "phonon spectrum", "method": {"name": "harmonic phonons by finite displacements in r²SCAN", "program": "The DFT code for the forces and phonopy 4.13 for the interpolation, with our own scripts for the force constants and sums", "known_error": "In our tests of r²SCAN on insulators without moments, the highest optical frequency at Γ, without any longitudinal shift, was typically 1.3% from the measured one (91 crystals) and the entropy at 298 K 1.2% (62), with nine in ten within about 6 and 4%, but one soft polar mode was 30% too low."}, "notes": ["The force constants are from frozen waves at 5 distinct wavevectors, on a superlattice that is at least 12 Å across.", "The LO–TO splitting is from Born charges and ε∞ found by perturbation theory with r²SCAN.", "The optical frequencies at Γ are without the shift of the longitudinal modes.", "The sums over the modes are given whether or not the crystal survives to each temperature, and leave out anharmonicity and thermal expansion.", "An instability between the calculated wavevectors could be missed, as could a weak one to a uniform strain.", "The Debye temperature is that of a Debye spectrum with the same mean frequency, and can lie far from the usual one, which rests on the sound waves.", "The dispersion's lines are in the reciprocal axes of the conventional cell, and run from Γ up to the wave that doubles the primitive cell. A point with * is interpolated, which is least sure for the lowest branches, and can make a real mode imaginary. At ζ = 0 the longitudinal modes have their shift for that direction.", "Wavevectors q are in the reciprocal axes of the conventional cell. After ≡ comes the shortest equivalent one.", "The remaining notes are on the crystal's structure and ground state.", "The gap in r²SCAN is typically 20 to 30% too narrow, by our tests."], "structure": {"origin_choice": 2, "cell": {"a": 6.289, "b": 11.735, "c": 12.999}, "sites": [["Ba", "8a", 0.125, 0.125, 0.125], ["Be", "16g", 0.125, 0.125, 0.5326], ["B", "16f", 0.125, 0.4102, 0.125], ["O", "16f", 0.125, 0.5273, 0.125], ["O", "32h", 0.0819, 0.3521, 0.0361]], "relaxed_in": "r²SCAN", "starting_structure": "a measured one from the Crystallography Open Database"}, "values": {"has_imaginary_modes": false, "highest_frequency_cm-1": 1459, "optical_frequencies_at_gamma_cm-1": [60, 63, 88, 100, 108, 110, 128, 132, 163, 167, 172, 199, 203, 222, 230, 264, 280, 303, 320, 339, 346, 379, 431, 432, 435, 449, 453, 477, 502, 542, 568, 581, 615, 637, 672, 675, 693, 695, 706, 706, 713, 734, 770, 780, 792, 800, 802, 825, 829, 830, 852, 1024, 1025, 1031, 1077, 1276, 1304, 1305, 1310, 1311, 1331, 1380, 1399], "highest_longitudinal_frequency_at_gamma_cm-1": 1459, "frequencies_at_zone_boundary_cm-1": {"q = (0, 1, 0)": [51, 51, 58, 58, 85, 85, 91, 91, 131, 131, 158, 158, 182, 182, 191, 191, 205, 205, 291, 291, 327, 327, 330, 330, 382, 382, 420, 420, 442, 442, 545, 545, 548, 548, 618, 618, 618, 618, 660, 660, 710, 710, 740, 740, 762, 762, 782, 782, 803, 803, 830, 830, 849, 849, 1033, 1033, 1054, 1054, 1281, 1281, 1306, 1306, 1356, 1356, 1417, 1417], "q = (0, 0, 1)": [58, 58, 77, 77, 110, 110, 124, 124, 170, 170, 177, 177, 180, 180, 246, 246, 253, 253, 294, 294, 304, 304, 323, 323, 336, 336, 421, 421, 440, 440, 518, 518, 531, 531, 547, 547, 645, 645, 691, 691, 717, 717, 735, 735, 772, 772, 811, 811, 820, 820, 823, 823, 850, 850, 1027, 1027, 1052, 1052, 1288, 1288, 1310, 1310, 1330, 1330, 1443, 1443], "q = (1, 0, 0) ≡ (0, 1, 1)": [65, 65, 75, 75, 107, 107, 137, 137, 139, 139, 160, 160, 225, 225, 226, 226, 252, 252, 291, 291, 293, 293, 316, 316, 377, 377, 407, 407, 425, 425, 535, 535, 541, 541, 571, 571, 635, 635, 650, 650, 702, 702, 758, 758, 774, 774, 787, 787, 818, 818, 841, 841, 857, 857, 1033, 1033, 1047, 1047, 1285, 1285, 1308, 1308, 1310, 1310, 1451, 1451], "q = (1/2, 1/2, 1/2)": [69, 74, 76, 81, 91, 102, 110, 119, 119, 151, 168, 170, 197, 205, 206, 216, 251, 259, 276, 280, 294, 305, 317, 330, 367, 381, 415, 421, 434, 443, 520, 526, 538, 549, 569, 602, 637, 644, 658, 673, 717, 730, 736, 741, 750, 754, 767, 789, 810, 825, 832, 844, 855, 871, 1028, 1040, 1040, 1061, 1290, 1292, 1304, 1318, 1337, 1349, 1374, 1406]}, "dispersion_cm-1": {"(ζ, 0, 0)": {"ζ = 0": [0, 0, 0, 60, 84, 88, 100, 108, 110, 128, 132, 167, 172, 199, 200, 203, 222, 230, 264, 280, 303, 320, 339, 346, 379, 431, 432, 435, 449, 453, 477, 507, 542, 568, 581, 615, 639, 672, 675, 693, 695, 707, 707, 713, 734, 770, 780, 792, 800, 802, 829, 830, 852, 947, 1024, 1025, 1031, 1077, 1276, 1304, 1305, 1311, 1317, 1331, 1380, 1399], "ζ = 1/2*": [55, 72, 86, 87, 93, 101, 113, 122, 142, 145, 158, 182, 194, 195, 197, 205, 232, 239, 260, 288, 309, 310, 326, 351, 367, 395, 411, 422, 433, 449, 515, 517, 525, 562, 582, 608, 618, 640, 661, 680, 712, 720, 737, 744, 745, 754, 773, 788, 811, 816, 827, 842, 852, 914, 1029, 1031, 1035, 1064, 1277, 1295, 1304, 1314, 1318, 1348, 1378, 1416], "ζ = 1": [65, 65, 75, 75, 107, 107, 137, 137, 139, 139, 160, 160, 225, 225, 226, 226, 252, 252, 291, 291, 293, 293, 316, 316, 377, 377, 407, 407, 425, 425, 535, 535, 541, 541, 571, 571, 635, 635, 650, 650, 702, 702, 758, 758, 774, 774, 787, 787, 818, 818, 841, 841, 857, 857, 1033, 1033, 1047, 1047, 1285, 1285, 1308, 1308, 1310, 1310, 1451, 1451]}, "(0, ζ, 0)": {"ζ = 0": [0, 0, 0, 60, 63, 88, 100, 108, 128, 132, 153, 163, 167, 172, 199, 203, 222, 230, 264, 280, 303, 320, 339, 346, 379, 431, 432, 435, 449, 453, 477, 502, 568, 578, 581, 615, 637, 672, 675, 693, 695, 705, 713, 734, 756, 770, 780, 792, 800, 802, 825, 829, 830, 852, 1024, 1031, 1032, 1077, 1304, 1305, 1310, 1311, 1331, 1380, 1399, 1414], "ζ = 1/2*": [31, 36, 59, 60, 88, 88, 94, 96, 133, 135, 146, 159, 159, 177, 200, 203, 204, 245, 268, 286, 309, 313, 314, 369, 381, 391, 428, 435, 435, 453, 503, 522, 563, 575, 591, 608, 644, 652, 653, 672, 707, 713, 724, 747, 750, 768, 779, 794, 799, 801, 827, 831, 839, 850, 1027, 1035, 1040, 1070, 1292, 1294, 1304, 1309, 1339, 1373, 1407, 1418], "ζ = 1": [51, 51, 58, 58, 85, 85, 91, 91, 131, 131, 158, 158, 182, 182, 191, 191, 205, 205, 291, 291, 327, 327, 330, 330, 382, 382, 420, 420, 442, 442, 545, 545, 548, 548, 618, 618, 618, 618, 660, 660, 710, 710, 740, 740, 762, 762, 782, 782, 803, 803, 830, 830, 849, 849, 1033, 1033, 1054, 1054, 1281, 1281, 1306, 1306, 1356, 1356, 1417, 1417]}, "(0, 0, ζ)": {"ζ = 0": [0, 0, 0, 60, 63, 88, 100, 108, 110, 132, 154, 163, 167, 172, 199, 203, 222, 230, 264, 294, 303, 320, 339, 346, 379, 431, 435, 435, 449, 453, 477, 502, 542, 568, 581, 615, 637, 672, 675, 693, 695, 705, 706, 713, 770, 774, 792, 800, 802, 825, 829, 830, 852, 863, 1024, 1025, 1031, 1077, 1276, 1304, 1305, 1310, 1311, 1380, 1399, 1459], "ζ = 1/2*": [37, 44, 70, 85, 90, 108, 110, 110, 134, 155, 169, 170, 190, 194, 201, 211, 213, 242, 263, 290, 312, 320, 323, 345, 353, 402, 428, 429, 445, 447, 491, 519, 537, 545, 565, 575, 637, 662, 695, 696, 697, 712, 717, 730, 770, 774, 799, 805, 819, 819, 825, 829, 839, 865, 1025, 1026, 1037, 1070, 1279, 1299, 1307, 1311, 1315, 1357, 1421, 1456], "ζ = 1": [58, 58, 77, 77, 110, 110, 124, 124, 170, 170, 177, 177, 180, 180, 246, 246, 253, 253, 294, 294, 304, 304, 323, 323, 336, 336, 421, 421, 440, 440, 518, 518, 531, 531, 547, 547, 645, 645, 691, 691, 717, 717, 735, 735, 772, 772, 811, 811, 820, 820, 823, 823, 850, 850, 1027, 1027, 1052, 1052, 1288, 1288, 1310, 1310, 1330, 1330, 1443, 1443]}}, "density_of_states": {"bin_width_cm-1": 100, "percent_of_modes": [8, 13, 9, 8, 6, 8, 7, 12, 9, 0, 6, 0, 3, 7, 2]}, "mean_frequency_cm-1": 586, "mean_frequency_by_element_cm-1": {"Ba": 92, "Be": 679, "B": 928, "O": 524}, "debye_temperature_of_the_mean_frequency_K": 1125, "widest_gap_cm-1": 199, "branch_groups": [{"branches": 30, "range_cm-1": [0, 457], "kinetic_energy_percent": {"O": 67, "Ba": 20}}, {"branches": 24, "range_cm-1": [477, 947], "kinetic_energy_percent": {"O": 42, "Be": 41, "B": 16}}, {"branches": 4, "range_cm-1": [1024, 1077], "kinetic_energy_percent": {"O": 84, "Be": 15}}, {"branches": 8, "range_cm-1": [1276, 1459], "kinetic_energy_percent": {"B": 71, "O": 28}}], "zero_point_energy_meV_per_atom": 109.0, "vibrational_free_energy_meV_per_atom": {"50 K": 109, "100 K": 108, "200 K": 101, "298 K": 89, "600 K": 24, "1000 K": -111}, "vibrational_entropy_J_per_K_mol_atoms": {"50 K": 1.2, "100 K": 3.9, "200 K": 9.3, "298 K": 14.3, "600 K": 26.6, "1000 K": 37.7}, "isochoric_heat_capacity_J_per_K_mol_atoms": {"50 K": 2.4, "100 K": 5.6, "200 K": 10.5, "298 K": 14.3, "600 K": 20.4, "1000 K": 23.0}, "isochoric_specific_heat_at_298_K_J_per_g_K": 0.576, "mean_on_site_force_constant_N_per_m": {"Ba": 84, "Be": 269, "B": 663, "O": 373}, "rms_displacement_along_one_axis_at_298_K_Å": {"Ba": 0.092, "Be": 0.084, "B": 0.078, "O": 0.095}, "rms_displacement_along_one_axis_at_0_K_Å": {"Ba": 0.039, "Be": 0.059, "B": 0.052, "O": 0.058}, "rms_displacement_by_axis_at_298_K_Å": {"Ba": {"a": 0.1, "b": 0.094, "c": 0.082}, "Be": {"a": 0.096, "b": 0.082, "c": 0.073}, "B": {"a": 0.088, "b": 0.073, "c": 0.073}, "O": {"a": 0.117, "b": 0.083, "c": 0.081}}}, "ground_state": {"method": "r²SCAN", "program": "dft", "energy_above_hull_meV_per_atom": 0, "magnetic_order": "none"}, "notes_on_the_results": {"notes": ["The zone's boundary is listed only where a wave doubles the cell. The softest mode there has 54% of its kinetic energy on O and 36% on Ba. O moves furthest."]}, "run_times": {"this_property": ["r²SCAN single point, 21 runs (22 atoms, 48 k-points): 15 to 21 s each on 4 vCPUs (AMD EPYC), summing to 6.6 min.", "r²SCAN single point, 61 runs (44 atoms, 24 k-points): 10 to 15 s each on 16 vCPUs (AMD EPYC), summing to 13 min.", "r²SCAN DFPT permittivity and Born charges with their ground state (22 atoms, 45 k-points, further k-points of its own for the field's response): 12 s on 16 vCPUs (AMD EPYC).", "phonopy, phonon spectrum and thermal properties from given force constants (22 atoms): 11 s on 4 vCPUs (AMD EPYC).", "phonopy, phonon density of states from given force constants (22 atoms): 6 s on 4 vCPUs (AMD EPYC).", "phonopy, phonon dispersion from given force constants (22 atoms): 2 s on 4 vCPUs (AMD EPYC).", "Together these used 3.9 vCPU-hours."]}}